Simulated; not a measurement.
{"formula": "PtAu7Zn4", "space_group": "P-1", "property": "electric field gradients and quadrupole couplings", "method": {"name": "r²SCAN", "program": "dft", "known_error": "These runs use's own PAW data, which differ from the ground state's."}, "notes": ["The gradients are for atoms at rest. Vzz is the tensor's principal value of largest size. A coupling is the size of eQVzz/h, for the isotope's tabulated quadrupole moment Q (Stone, IAEA, INDC(NDS)-0833, 2021). A site's number counts its element's sites in the structure's order.", "Spin–orbit coupling is left out, which can move the gradients at and beside Pt and Au. In our tests it moved some heavy elements' by next to nothing, and Bi's in Bi₂Se₃ by over half.", "We haven't compared a gradient at Pt with measurement, so the known error doesn't cover it."], "caution": "Some of these results are doubtful; see the notes after them.", "structure": {"cell": {"a": 5.475, "b": 6.387, "c": 6.88, "alpha": 115.07, "beta": 95.96, "gamma": 104.07}, "sites": [["Pt", "1a", 0, 0, 0], ["Au", "1d", 0.5, 0, 0], ["Au", "2i", 0.121, 0.3042, 0.4606], ["Au", "2i", 0.267, 0.87, 0.3128], ["Au", "2i", 0.4202, 0.4532, 0.1948], ["Zn", "2i", 0.0961, 0.5892, 0.8534], ["Zn", "2i", 0.247, 0.1346, 0.7407]], "relaxed_in": "r²SCAN", "starting_structure": "a calculated one from the Alexandria database"}, "values": {"sites": {"Pt": {"Vzz_1e21_V_per_m2": 9.39, "asymmetry": 0.74}, "Au1": {"Vzz_1e21_V_per_m2": -27.1, "asymmetry": 0.59, "Vzz_axis": "towards a neighbouring Pt", "isotope": "197Au", "quadrupole_coupling_size_MHz": 358, "highest_NQR_line_MHz": 189}, "Au2": {"Vzz_1e21_V_per_m2": -18.9, "asymmetry": 0.25, "Vzz_axis": "towards a neighbouring Pt", "isotope": "197Au", "quadrupole_coupling_size_MHz": 250, "highest_NQR_line_MHz": 127}, "Au3": {"Vzz_1e21_V_per_m2": -9.94, "asymmetry": 0.54, "Vzz_axis": "at 58° to its shortest bond (to Zn)", "isotope": "197Au", "quadrupole_coupling_size_MHz": 131, "highest_NQR_line_MHz": 68.8}, "Au4": {"Vzz_1e21_V_per_m2": 16.8, "asymmetry": 0.95, "Vzz_axis": "along c", "isotope": "197Au", "quadrupole_coupling_size_MHz": 222, "highest_NQR_line_MHz": 127}, "Zn1": {"Vzz_1e21_V_per_m2": -4.52, "asymmetry": 0.82, "isotope": "67Zn", "quadrupole_coupling_size_MHz": 13.3, "highest_NQR_line_MHz": 3.64}, "Zn2": {"Vzz_1e21_V_per_m2": -4.89, "asymmetry": 0.65, "isotope": "67Zn", "quadrupole_coupling_size_MHz": 14.4, "highest_NQR_line_MHz": 4.04}}}, "ground_state": {"method": "r²SCAN", "program": "dft", "energy_above_hull_meV_per_atom": 59, "magnetic_order": "none"}, "notes_on_the_results": {"notes": ["By Löwdin's projections in the DFT code, Au1's d orbitals hold 9.75 electrons, and dxy + dx²−y² − (dxz + dyz)/2 − dz² is +0.05, with z along the axis of Vzz; Au2's d orbitals hold 9.78 electrons, and dxy + dx²−y² − (dxz + dyz)/2 − dz² is +0.03, with z along the axis of Vzz; Au4's d orbitals hold 9.78 electrons, and dxy + dx²−y² − (dxz + dyz)/2 − dz² is −0.04, with z along the axis of Vzz. These counts move charge from anions to cations, so they compare only between sites with like neighbours, and to about 0.03 electron. A positive imbalance makes Vzz more positive, but uneven p orbitals, which aren't counted, often outweigh it.", "The gradient at Pt is what is left of large parts that cancel.", "The gradient at Au1, Au2, Au3 and Au4 is less sure than the known error says. Those of linear gold(I) were 11 to 38% too small, and those of square-planar gold(III) up to 1.9 mm/s off, most of all where the measured one is near zero.", "At Pt, Zn1 and Zn2, a coarser mesh of k-points may change the gradient by up to a quarter, or by 0.04 × 10²¹ V/m² where it is small.", "Where the asymmetry is near 1, Vzz's sign and axis say little."]}, "run_times": {"this_property": ["r²SCAN single point with electric field gradients (12 atoms, 972 k-points): 66 s on 16 vCPUs (Intel Xeon).", "r²SCAN single point with electric field gradients on a coarser k-mesh as a check (12 atoms, 441 k-points): 43 s on 16 vCPUs (Intel Xeon).", "r²SCAN single point (12 atoms, 441 k-points): 69 s on 16 vCPUs (Intel Xeon).", "Together these used 47 vCPU-minutes."]}}